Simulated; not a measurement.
{"reaction": "[In(H₂O)₆]³⁺ + C₂H₃N ⇌ [In(C₂H₃N)(H₂O)₅]³⁺ + H₂O", "what": "Binding of C₂H₃N, to give In(III) with 1 × acetonitrile, at a net charge of +3", "ligand": {"name": "acetonitrile", "as_a_neutral_molecule": "C₂H₃N", "SMILES_without_its_movable_protons,_and_with_its_donors_numbered": "CC#[N:1]"}, "about": "An equilibrium in water at 25 °C and infinite dilution, of the sort that decides what wet etches, cleans and polishes dissolve and keep in solution. A complex here has one central atom, and is given in its lowest form found, with whatever number of bound waters that has. Ions and ligands are crossed to fill series, so many of these species would really precipitate, polymerise or react further, or form too slowly to be seen, and none of that is considered.", "series": ["Binding of C₂H₃N, to give M(III) with 1 × acetonitrile, at a net charge of +3", "Binding of L, with a charge of 0, to give In(III) with 1 × L, at a net charge of +3", "Binding of C₂H₃N, to give In(III) with n × acetonitrile, at a net charge of +3"], "method": {"solvent": "There are two models of the water, both inside a continuum. The fuller one gives each solute 12 explicit outer waters, beyond any that are bound to its centre. The other has no outer waters. The continuum has no hydrogen bonds, and hydrates small or highly charged ions too weakly, so without outer waters a reaction that neutralises charge is often too favourable by many powers of ten.", "structures": "The learned potential OrbMol-v2, with a cheap continuum and corrections from DFT, searched the number of bound waters, the donors, the protons' places, the shape and the conformation. The lowest forms were then relaxed in B3LYP-D4 by PySCF, in C-PCM water with SMD's radii, with def2-SVP on H to F, def2-TZVP on heavier atoms (less the main groups' f functions), and diffuse functions on N, chalcogens and halogens. They were ranked by their free energy in ωB97M-V, the main method, less 8 kJ/mol for each bound water, which is our estimate of its gain from outer waters. The lowest was given outer waters, as were any close second and any likely form with one or two more bound waters, which may last only among outer ones. The lowest of those was then taken, by that method and the potential's vibrations, or by DFT's own where those were in doubt. It's used in every method. The model with no outer waters uses the form from which that cluster was begun, which needn't be its own lowest. Except under its clusters, a species is described below as it is with no outer waters.", "outer_waters": "The learned potential searched about 250 arrangements of the outer waters on that form, and B3LYP-D4 relaxed the whole of the likeliest cluster in which the solute keeps its protons and ligands. Its vibrations are from one-sided differences of DFT's forces, less the potential's estimate of their anharmonic error. A solute X has the chemical potential of X(H₂O)₁₂, less that of (H₂O)₁₂ at a twelfth of the liquid's concentration. One minimum so stands for the liquid's many arrangements. Bound waters may come off as it relaxes, which leaves more than 12 outer ones, and those further ones are subtracted at water's own chemical potential. The solute's conformation isn't searched again among the waters, so it may keep an inner hydrogen bond that they would really open. A free ligand, or an ion with only water's ligands, usually has the mean of two or three independent searches. Any CCSD(T) value with outer waters is ωB97M-V's, plus what CCSD(T) changes in the reaction without them, in which each proton is for this counted as H₃O⁺ less H₂O. There is none if a species has another form among the waters.", "free_energies": "All methods share the terms for nuclear motion: a rigid rotor with B3LYP-D4's unscaled harmonic vibrations, from differences of its forces, with Grimme's free-rotor entropy for modes under about 100 cm⁻¹. Small imaginary wavenumbers, which waters' nearly free turns often give, count as real. The terms include the spin's multiplicity and the symmetry number, which for a complex and its clusters is that of its donors on the nearest ideal polyhedron, halved if it's chiral and its ligand isn't. A linear complex has the whole molecule's, if that is larger. Other forms, conformers and orbital degeneracy aren't counted. Solutes are at 1 mol/L, and water is the pure liquid.", "energies": "Final energies are single points by PySCF, in the def2-TZVPD basis with density fitting, in SMD's continuum of water at 25 °C, with SMD18's radii for Br and I and at least 2 Å for each metal. Elements past Kr have def2's scalar-relativistic core potentials, and there is no other relativity, no spin–orbit coupling and no counterpoise correction. The second continuum is C-PCM, with 1.2 times the van der Waals radii (1.32 Å for H, and at least 2.4 Å for metals) and no surface tensions. The values in a vacuum are on the same structures. There most ions with two or more negative charges don't bind their last electrons, which only the basis holds in. CCSD(T) is a composite estimate of its basis limit in a vacuum, with ωB97M-V's solvation energy added: Hartree–Fock in quadruple zeta, MP2's correlation extrapolated from triple and quadruple zeta (both by PySCF), and Psi4's DLPNO-CCSD(T) less its local MP2 in triple zeta, with its normal cut-offs, but for a tight one on pairs and looser ones on triples. The bases are jun-cc-pV(n+d)Z for H, B to F and Al to Cl, cc-pwCVnZ for the d block, and aug-cc-pwCVnZ less its highest diffuse shell for the heavier p block, with core potentials from Cu on. The d block's outer cores and the heavier p block's d shells are correlated, and other cores are frozen. On 14 small reactions of ours, the local approximation was 0.014 eV (0.6% of their mean size) from canonical CCSD(T) on average, and at most 0.04 eV (3%), and bound every complex a little too weakly.", "water": "With outer waters, a water molecule's chemical potential is the step from (H₂O)₁₂ to (H₂O)₁₃, by the means of about 16 searches of each. Without them, it's that of one molecule in the continuum, at 55.34 mol/L.", "properties": "Charges, spins and Wiberg's bond orders are of ωB97M-V's orbitals in SMD, in intrinsic atomic orbitals that are built on the free atoms' Hartree–Fock orbitals. The frontier levels are that calculation's too, where the lowest empty one is often a diffuse state, and the dipole is about the centre of mass.", "tests": "Of 464 species that were searched again with twice the starts, 13 came out over 14 kJ/mol lower with outer waters, which is 2.5 powers of ten in a constant, and 13 as much higher. The largest fall was 25 kJ/mol. Of 925 searches of outer waters on ions that had several, 1 ended over 25 kJ/mol above their middle one, or the lower of two. Such a stray is left out, but wouldn't be noticed in a complex with a ligand, which nearly always has only one. In 189 reactions with no outer waters, ωB97M-V/def2-QZVPPD was 2.9 kJ/mol from the main method on average (4.2% of their free energies' mean size). In 189 reactions with no outer waters, ωB97M-V by Psi4 was 0.9 kJ/mol from the main method on average (1.3% of their free energies' mean size).", "runs": "The runs below include those on rival forms, whose warnings needn't apply to the forms that are used."}, "results": [{"model": "with 12 outer waters", "equation": "[In(H₂O)₆]³⁺ + C₂H₃N ⇌ [In(C₂H₃N)(H₂O)₅]³⁺ + H₂O", "known_error": "Against 553 binding constants that were measured, or follow from measured constants, ωB97M-V's values with 12 outer waters were 2.5 powers of ten off on average (50% of their mean size), with a mean error of +1.8. The other methods' average misses were: PBE0-D3(BJ) 3.3, r²SCAN-D4 2.9, CCSD(T) 2.5 (on 131). Between like-charged cases that differ only in the ion or the ligand, the 2741 changes were off by 67% of their measured mean size, and 92% of the 1754 of a power of ten or more had the right sign. Within one oxidation state, the 2708 changes were off by 67% of their measured mean size, and 92% of the 1736 of a power of ten or more had the right sign. The check of ωB97M-V, whose marks were 2 powers of ten, 50% and 85%, was missed. For the 270 with a ligand that we class, like this one, as binding by one donor, the mean error was +0.3, with a standard deviation of 1.9. For the 17 with this ion, the mean error was +0.4, with a standard deviation of 2.4. Too few have this case's charges or this ligand to give an error for those.", "scatter": "Independent searches of one solute's outer waters scatter by about 6 kJ/mol, which here is a standard deviation of about 1.4 in the value.", "log₁₀ K of binding": {"ωB97M-V": -0.8, "PBE0-D3(BJ)": 0.0, "r²SCAN-D4": -0.5, "CCSD(T)": -1.7}, "agreement": "The 4 methods agree in sign, and span 1.7. They share the structures and the model of the water, whose errors aren't in that spread."}, {"model": "with no outer waters", "equation": "[In(H₂O)₆]³⁺ + C₂H₃N ⇌ [In(C₂H₃N)(H₂O)₅]³⁺ + H₂O", "known_error": "Against 553 binding constants that were measured, or follow from measured constants, ωB97M-V's values with no outer waters were 9.3 powers of ten off on average (185% of their mean size), with a mean error of +9.3. The other methods' average misses were: PBE0-D3(BJ) 10.0, r²SCAN-D4 10.1, LC-ωPBE-D3(BJ) 10.4, CCSD(T) 9.1 (on 188). Between like-charged cases that differ only in the ion or the ligand, the 2741 changes were off by 121% of their measured mean size, and 93% of the 1754 of a power of ten or more had the right sign. Within one oxidation state, the 2708 changes were off by 120% of their measured mean size, and 93% of the 1736 of a power of ten or more had the right sign. The check of ωB97M-V, whose marks were 2 powers of ten, 50% and 85%, was missed. For the 270 with a ligand that we class, like this one, as binding by one donor, the mean error was +6.9, with a standard deviation of 5.1. For the 17 with this ion, the mean error was +11.2, with a standard deviation of 5.1. Too few have this case's charges or this ligand to give an error for those.", "log₁₀ K of binding": {"ωB97M-V": -1.4, "PBE0-D3(BJ)": -0.8, "r²SCAN-D4": -1.3, "LC-ωPBE-D3(BJ)": -0.6, "CCSD(T)": -2.3}, "agreement": "The 5 methods agree in sign, and span 1.7, or 121% of ωB97M-V's value. They share the structures and the model of the water, whose errors aren't in that spread.", "in_another_continuum": {"ωB97M-V in C-PCM": -0.2}}], "free_energy's_parts_kJ_per_mol": {"ωB97M-V energy in a vacuum": -144.6, "ωB97M-V SMD solvation": 147.0, "B3LYP-D4 nuclear motion, with spin and symmetry": 5.8, "total with no outer waters": 8.1, "ωB97M-V change to the model with outer waters": -3.6, "total with 12 outer waters": 4.6}, "species": [{"species": "[In(H₂O)₆]³⁺", "spin": "singlet", "coordination_number": 6, "shape": "octahedral", "bonds_to_the_centre": [{"donor": "H₂O", "B3LYP-D4_lengths_Å": [2.191, 2.192, 2.193, 2.193, 2.197, 2.199], "ωB97M-V_bond_orders": [0.33, 0.33, 0.33, 0.33, 0.33, 0.33]}], "ωB97M-V_charges_e": {"In": 1.79, "H₂O, on average": 0.2}, "most_positive_proton": {"on": "O", "ωB97M-V_charge_e": 0.451, "B3LYP-D4_bond_length_Å": 0.974}, "ωB97M-V_levels_eV": {"highest filled": -13.05, "lowest empty": -0.287}, "ωB97M-V_dipole_D": 6.04, "ωB97M-V_SMD_solvation_energy_kJ_per_mol": -1974.4, "CCSD_T1_diagnostic": 0.0109, "B3LYP-D4_zero_point_energy_kJ_per_mol": 389.9, "symmetry_number": 24, "searched": {"relaxations by the learned potential": 264, "constitutions ranked by DFT": 9, "forms that DFT began to relax": 6}, "other_forms": [{"form": "[In(H₂O)₇]³⁺", "spin": "singlet", "shape": "capped trigonal prismatic", "donors": {"H₂O": 7}, "free_energy_above_it_with_no_outer_waters_kJ_per_mol": {"ωB97M-V": 15.3, "PBE0-D3(BJ)": 21.7, "r²SCAN-D4": 11.4, "LC-ωPBE-D3(BJ)": 23.9}}, {"form": "[In(H₂O)₈]³⁺", "spin": "singlet", "shape": "square antiprismatic", "donors": {"H₂O": 8}, "free_energy_above_it_with_no_outer_waters_kJ_per_mol": {"ωB97M-V": 23.5, "PBE0-D3(BJ)": 35.5, "r²SCAN-D4": 18.6, "LC-ωPBE-D3(BJ)": 40.1}}], "forms_compared_with_outer_waters": {"about": "Each is from its own search, and as DFT left it. Their free energies are by ωB97M-V and the learned potential's vibrations, and are unsure by about 10 kJ/mol. ", "forms": [{"form": "[In(H₂O)₆]³⁺", "spin": "singlet", "shape": "octahedral", "donors": {"H₂O": 6}, "free_energy_kJ_per_mol": 0}, {"form": "[In(H₂O)₈]³⁺", "spin": "singlet", "shape": "dodecahedral", "donors": {"H₂O": 8}}]}, "its_clusters_with_outer_waters": [{"hydrogen_bonds_given_to_the_outer_waters": 12, "hydrogen_bonds_taken_from_them": 3, "ωB97M-V_charge_on_them_e": 0.91, "B3LYP-D4_bonds_to_the_centre_Å": {"H₂O": [2.196, 2.199, 2.2, 2.203, 2.204, 2.215]}, "ωB97M-V_chemical_potential_less_that_with_no_outer_waters_kJ_per_mol": -68.6}, {"hydrogen_bonds_given_to_the_outer_waters": 12, "hydrogen_bonds_taken_from_them": 2, "ωB97M-V_charge_on_them_e": 0.98, "B3LYP-D4_bonds_to_the_centre_Å": {"H₂O": [2.168, 2.185, 2.198, 2.198, 2.219, 2.233]}, "ωB97M-V_chemical_potential_less_that_with_no_outer_waters_kJ_per_mol": -74.7}]}, {"species": "C₂H₃N", "spin": "singlet", "ωB97M-V_most_negative_donor's_charge_e": -0.41, "ωB97M-V_levels_eV": {"highest filled": -11.78, "lowest empty": 1.219}, "ωB97M-V_dipole_D": 5.35, "ωB97M-V_SMD_solvation_energy_kJ_per_mol": -17.9, "CCSD_T1_diagnostic": 0.0126, "B3LYP-D4_zero_point_energy_kJ_per_mol": 117.6, "symmetry_number": 3, "searched": {"relaxations by the learned potential": 88, "constitutions ranked by DFT": 1, "forms that DFT began to relax": 1}, "its_clusters_with_outer_waters": [{"hydrogen_bonds_given_to_the_outer_waters": 0, "hydrogen_bonds_taken_from_them": 1, "ωB97M-V_charge_on_them_e": -0.06, "ωB97M-V_chemical_potential_less_that_with_no_outer_waters_kJ_per_mol": 25.1}, {"hydrogen_bonds_given_to_the_outer_waters": 0, "hydrogen_bonds_taken_from_them": 1, "ωB97M-V_charge_on_them_e": -0.05, "ωB97M-V_chemical_potential_less_that_with_no_outer_waters_kJ_per_mol": 14.4}, {"hydrogen_bonds_given_to_the_outer_waters": 0, "hydrogen_bonds_taken_from_them": 1, "ωB97M-V_charge_on_them_e": -0.06, "ωB97M-V_chemical_potential_less_that_with_no_outer_waters_kJ_per_mol": 18.5}]}, {"species": "[In(C₂H₃N)(H₂O)₅]³⁺", "spin": "singlet", "coordination_number": 6, "shape": "octahedral", "opposite_each_other": ["H₂O and H₂O", "H₂O and H₂O", "H₂O and N of C₂H₃N"], "bonds_to_the_centre": [{"donor": "N of C₂H₃N", "B3LYP-D4_lengths_Å": [2.186], "ωB97M-V_bond_orders": [0.41]}, {"donor": "H₂O", "B3LYP-D4_lengths_Å": [2.196, 2.197, 2.199, 2.199, 2.208], "ωB97M-V_bond_orders": [0.33, 0.32, 0.32, 0.32, 0.32]}], "ωB97M-V_charges_e": {"In": 1.73, "C₂H₃N": 0.27, "H₂O, on average": 0.2}, "most_positive_proton": {"on": "O", "ωB97M-V_charge_e": 0.451, "B3LYP-D4_bond_length_Å": 0.974}, "ωB97M-V_levels_eV": {"highest filled": -12.998, "lowest empty": -0.157}, "ωB97M-V_dipole_D": 6.35, "ωB97M-V_SMD_solvation_energy_kJ_per_mol": -1814.5, "CCSD_T1_diagnostic": 0.0117, "B3LYP-D4_zero_point_energy_kJ_per_mol": 447.8, "symmetry_number": 4, "searched": {"relaxations by the learned potential": 264, "constitutions ranked by DFT": 9, "forms that DFT began to relax": 6}, "other_forms": [{"form": "[In(C₂H₃N)(H₂O)₆]³⁺", "spin": "singlet", "shape": "pentagonal bipyramidal", "donors": {"N of C₂H₃N": 1, "H₂O": 6}, "free_energy_above_it_with_no_outer_waters_kJ_per_mol": {"ωB97M-V": 18.8, "PBE0-D3(BJ)": 24.8, "r²SCAN-D4": 15.9, "LC-ωPBE-D3(BJ)": 27.2}}], "B3LYP-D4_harmonic_wavenumbers_cm⁻¹": "10 37 40 48 58 71 84 92 93 104 115 124 129 134 148 151 168 245 326 343 384 390 392 419 420 490 499 505 507 510 680 686 693 701 720 980 1021 1023 1356 1382 1384 1580 1580 1586 1592 1600 2406 3046 3152 3153 3711 3712 3714 3715 3718 3784 3785 3787 3788 3789", "B3LYP-D4_atoms_Å": "In 0.000 0.000 0.000; C -0.296 -2.459 -4.092; C -0.215 -1.734 -2.847; N -0.148 -1.153 -1.852; H 0.498 -3.221 -4.117; H -1.282 -2.943 -4.163; H -0.164 -1.754 -4.927; O 0.225 1.157 1.868; O 1.103 -1.620 0.994; O 1.940 0.799 -0.658; O -1.891 -0.832 0.754; O -1.024 1.709 -0.924; H -0.606 1.478 2.262; H -1.430 2.332 -0.295; H -2.627 -0.197 0.821; H 1.154 -1.544 1.964; H 1.973 1.762 -0.796; H -1.713 1.494 -1.578; H 0.799 -2.526 0.805; H 0.811 1.932 1.797; H 2.693 0.580 -0.079; H -1.829 -1.272 1.621", "forms_compared_with_outer_waters": {"about": "Each is from its own search, and as DFT left it. Their free energies are by ωB97M-V and the learned potential's vibrations, and are unsure by about 10 kJ/mol. ", "forms": [{"form": "[In(C₂H₃N)(H₂O)₅]³⁺", "spin": "singlet", "shape": "octahedral", "donors": {"N of C₂H₃N": 1, "H₂O": 5}, "free_energy_kJ_per_mol": 0}, {"form": "[In(C₂H₃N)(H₂O)₆]³⁺", "spin": "singlet", "shape": "capped trigonal prismatic", "donors": {"N of C₂H₃N": 1, "H₂O": 6}, "free_energy_kJ_per_mol": 3}]}, "its_clusters_with_outer_waters": [{"hydrogen_bonds_given_to_the_outer_waters": 10, "hydrogen_bonds_taken_from_them": 2, "ωB97M-V_charge_on_them_e": 0.82, "B3LYP-D4_bonds_to_the_centre_Å": {"N of C₂H₃N": [2.242], "H₂O": [2.184, 2.185, 2.186, 2.21, 2.211]}, "ωB97M-V_chemical_potential_less_that_with_no_outer_waters_kJ_per_mol": -64.9}], "the_first_cluster's_B3LYP-D4_atoms_Å": "In 0.000 0.000 0.000; C 0.098 -2.104 -4.359; C 0.080 -1.486 -3.053; N 0.065 -0.992 -2.009; H -0.224 -3.153 -4.268; H -0.590 -1.561 -5.025; H 1.120 -2.063 -4.766; O -0.119 1.126 1.898; O 1.419 -1.505 0.780; O 1.819 1.086 -0.537; O -1.524 -1.437 0.618; O -1.402 1.397 -0.926; H -1.054 1.176 2.241; H -1.687 2.153 -0.334; H -2.438 -1.087 0.821; H 2.252 -1.059 1.098; H 1.756 2.070 -0.697; H -2.260 0.952 -1.229; H 1.020 -2.006 1.537; H 0.150 2.081 1.756; H 2.523 0.927 0.147; H -1.212 -1.958 1.405; O -0.394 -5.441 2.473; H 0.252 -5.909 3.025; H -1.256 -5.772 2.772; O -2.707 1.545 2.534; H -2.967 1.846 3.418; H -2.703 2.346 1.955; O 2.002 0.759 3.734; H 1.174 0.795 3.211; H 1.913 -0.029 4.293; O 3.384 0.167 1.437; H 3.059 0.423 2.333; H 4.357 0.009 1.500; O -0.283 3.051 -2.906; H -0.748 2.424 -2.310; H -0.953 3.705 -3.158; O -3.642 0.215 -1.565; H -4.312 0.819 -1.921; H -3.936 0.002 -0.648; O 0.417 3.699 1.435; H 0.840 4.271 2.092; H 0.910 3.819 0.586; O -2.156 3.415 0.660; H -1.281 3.751 0.973; H -2.626 4.169 0.272; O 1.533 3.683 -1.031; H 2.301 4.172 -1.365; H 0.887 3.608 -1.784; O -0.195 -2.737 2.555; H -0.258 -2.431 3.473; H -0.264 -3.727 2.584; O -3.914 -0.390 1.093; H -4.587 -0.912 1.555; H -3.634 0.332 1.711; O 6.085 -0.281 1.619; H 6.330 -1.200 1.430; H 6.607 0.244 0.991"}], "run_times": ["a search by a learned potential (OrbMol-v2, with a cheap continuum), with single points by B3LYP-D4 in C-PCM water in PySCF, 4 runs (3 to 28 atoms): 18 to 302 s each on 8 vCPUs (AMD EPYC).", "relaxation of the likeliest forms by B3LYP-D4 in C-PCM water, in PySCF, 4 runs (19 to 28 atoms): 99 to 1,248 s each on 8 vCPUs (AMD EPYC, Intel Xeon).", "a search by a learned potential (OrbMol-v2, with a cheap continuum), with single points and forces by B3LYP-D4 in C-PCM water in PySCF, 2 runs (25 to 28 atoms): 388 to 411 s each on 8 vCPUs (AMD EPYC).", "relaxation of the likeliest forms by B3LYP-D4 in C-PCM water, in PySCF, 2 runs (3 to 6 atoms): 17 to 21 s each on 4 vCPUs (AMD EPYC, Intel Xeon).", "vibrations by B3LYP-D4 in C-PCM water, in PySCF, 2 runs (3 to 6 atoms): 5 to 19 s each on 4 vCPUs (AMD EPYC).", "def2-TZVPD single points in PySCF, in four functionals in SMD water, and in ωB97M-V also in C-PCM and a vacuum, 11 runs (3 to 25 atoms): 11 to 717 s each on 4 vCPUs (AMD EPYC, Intel Xeon).", "vibrations by B3LYP-D4 in C-PCM water, in PySCF, 6 runs (19 to 25 atoms): 238 to 711 s each on 16 vCPUs (AMD EPYC, Intel Xeon).", "a search of outer waters by a learned potential (OrbMol-v2, with a cheap continuum), 9 runs (42 to 61 atoms): 508 to 1,720 s each on 32 vCPUs (AMD EPYC, Intel Xeon).", "relaxation with outer waters by B3LYP-D4 in C-PCM water, in PySCF, 9 runs (42 to 61 atoms): 319 to 1,284 s each on 16 vCPUs (AMD EPYC, Intel Xeon).", "def2-TZVPD single points in PySCF, in three functionals in SMD water, 2 runs (55 atoms): 1,072 to 1,727 s each on 16 vCPUs (AMD EPYC).", "def2-TZVPD single points in PySCF, in three functionals in SMD water, 4 runs (58 to 61 atoms): 846 to 1,012 s each on 32 vCPUs (AMD EPYC, Intel Xeon).", "vibrations with outer waters by B3LYP-D4 in C-PCM water, in PySCF, 10 runs (42 to 58 atoms): 822 to 2,172 s each on 32 vCPUs (AMD EPYC, Intel Xeon).", "def2-TZVPD single points in PySCF, in three functionals in SMD water, 3 runs (42 atoms): 720 to 1,108 s each on 8 vCPUs (AMD EPYC, Intel Xeon)."]}